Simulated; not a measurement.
{"formula": "Y2AlF9", "space_group": "P-3m1", "property": "relaxed structure and formation energy", "method": {"name": "r²SCAN", "program": "dft", "known_error": "On oxides and halides in our tests, it missed measured formation enthalpies by 0.07 eV per atom and volumes by 1% on average. Its competing phases and elements may have used any of our builds. Put on one zero, their energies agreed within 0.13 meV per atom in nine of ten, but about one magnetic run in fifty ended in another state."}, "notes": ["A learned potential took the relaxation's first steps, and DFT finished it. No distortion of lower symmetry was looked for, except any that an order of spins or orbitals brings, so the crystal may be unstable against one.", "The hull is built from a list of measured and predicted phases of these elements, in the same method. Most of those were relaxed by a learned potential and then loosely by DFT, which in a few left the potential's cell as it was.", "In our tests the cohesive energies of 22 transition metals missed by 0.4 eV per atom on average, and a compound carries its elements' errors in proportion.", "A label such as F1 counts that element's sites, in the structure's order.", "The formation energy is relative to hcp Y (ferromagnetic in r²SCAN, unlike the real metal; the moments lower that metal by about 40 meV per Y atom), fcc Al and F₂ molecules.", "Our list of phases has no other structure of this formula, so none was compared.", "The gap of a halide in r²SCAN is typically 25 to 35% too narrow, by our tests."], "values": {"formation_energy_eV_per_atom": -4.208, "energy_above_hull_meV_per_atom": 73, "cohesive_energy_eV_per_atom": 5.85, "band_gap_eV": 8.02, "gap_is_direct": false, "least_direct_gap_eV": 8.11, "density_g_per_cm3": 3.03, "volume_Å3_per_atom": 17.18, "magnetic_order": "none", "dimensions_of_bonding": 3, "is_polar": false, "nearest_neighbours_Å": {"Al–F": 1.81, "Y–F": 2.15}, "neighbours": {"Y": "6 F (3 at 2.15 and 3 at 2.19 Å) [YF₆ octahedron, angles 84 to 94°]", "Al": "6 F at 1.81 Å [AlF₆ octahedron]", "F1": "2 Y at 2.15 Å (180° apart)", "F2": "1 Al at 1.81 Å and 1 Y at 2.19 Å"}, "shortest_distances_of_other_pairs_Å": {"Y–Al": 4.0}, "lowest_mixture_of_other_formulas": [{"formula": "YF3", "space_group": "Pnma", "share_of_atoms": 0.667, "formation_energy_eV_per_atom": -4.486, "structure_is_from": "the Materials Project"}, {"formula": "AlF3", "space_group": "R-3c", "share_of_atoms": 0.333, "formation_energy_eV_per_atom": -3.87, "structure_is_from": "the Materials Project"}], "energy_above_that_mixture_meV_per_atom": 73}, "structure": {"cell": {"a": 5.77, "c": 7.152}, "sites": [["Y", "2d", "1/3", "2/3", 0.309], ["Al", "1a", 0, 0, 0], ["F", "3f", 0.5, 0, 0.5], ["F", "6i", 0.1487, 0.8513, 0.1445]], "relaxed_in": "r²SCAN", "before_relaxation": {"source": "a calculated one, made by putting other elements into a structure from the Materials Project or the Crystallography Open Database and relaxing it with the learned potential PET-OMat", "space_group": "P321", "cell": {"a": 5.788, "c": 7.26}, "sites": [["Y", "2d", "1/3", "2/3", 0.3102], ["Al", "1a", 0, 0, 0], ["F", "3f", 0.5136, 0, 0.5], ["F", "6g", 0.1486, 0.2996, 0.1446]]}}, "notes_on_the_results": {"notes": ["The crystal's relaxation began in space group P321 with 12 atoms in the primitive cell, and ended within 0.03 Å of the higher symmetry of space group P-3m1.", "Through its 6 F, Y shares corners with 3 Y (Y–F–Y 180°) and 3 Al. Through its 6 F, Al shares corners with 6 Y.", "No moments survive from a start with parallel spins.", "The band gap is indirect, from A to Γ. The least direct gap lies at Γ."]}, "run_times": {"relaxation_and_ground_state": ["The learned potential PET-MAD, first guess at the structure, which DFT may not use (12 atoms): 18 s on 4 vCPUs (Intel Xeon).", "r²SCAN single point (12 atoms, 4×4×4 k-mesh, spin-polarised): 20 s on 4 vCPUs (Intel Xeon).", "r²SCAN relaxation, 2 runs (12 atoms): 9 s (243 k-points, 2 steps) and 11 s (4×4×4 k-mesh, 7 steps) on 4 vCPUs (AMD EPYC 9R45).", "r²SCAN single point with band energies (12 atoms, 4×4×4 k-mesh, bands at 39 k-points): 5 s on 16 vCPUs (AMD EPYC).", "r²SCAN single point with band energies (12 atoms, 4×4×4 k-mesh, bands at 6 k-points): 6 s on 4 vCPUs (AMD EPYC 9R45).", "Together these used 5.6 vCPU-minutes."]}}